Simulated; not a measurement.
{"formula": "NiVAsO6", "space_group": "P-31c", "property": "electric field gradients and quadrupole couplings", "method": {"name": "r²SCAN+U (U = 2.4 eV on Ni and 1 eV on V)", "program": "our DFT code", "known_error": "In our tests on 74 crystals, none a known magnet or with a U, 83 quadrupole couplings lay typically 10% from the measured ones, but small ones can be far off, and in four salts with nearly degenerate d orbitals Fe's Mössbauer splittings were mostly 1.6 to 3 times too large."}, "notes": ["The gradients are for atoms at rest. Vzz is the tensor's principal value of largest size. A coupling is the size of eQVzz/h, for the isotope's tabulated quadrupole moment Q (Stone, IAEA, INDC(NDS)-0833, 2021).", "The gradient at Ni is less sure than the known error says. In our repeats of gradients over 0.3 × 10²¹ V/m² that passed our other checks, our DFT code's and VASP's sizes differed by over a quarter at 17 of 48 sites of Ni and 12 of 44 of Ir, against 4% of all others.", "The gradients are those of the magnetic state, whose order, uneven filling of the orbitals or slight distortion can give a site a gradient or an asymmetry that the structure's symmetry forbids. Where it makes a site's atoms differ, the largest is given. An NQR line leaves out the hyperfine field of that order, which would split it.", "The remaining notes are on the crystal's structure and ground state.", "In our tests on oxides of divalent Mn or Ni, the gap in r²SCAN with a U was mostly too narrow, by up to 1.8 eV.", "r²SCAN+U can choose the wrong magnetic order, or give one to a crystal that really has none."], "caution": "Some of these results are doubtful; see the notes after them.", "structure": {"cell": {"a": 4.83, "c": 8.784}, "sites": [["Ni", "2b", 0, 0, 0], ["V", "2c", "1/3", "2/3", 0.25], ["As", "2d", "2/3", "1/3", 0.25], ["O", "12i", 0.007, 0.3633, 0.6356]], "relaxed_in": "r²SCAN+U (U = 2.4 eV on Ni and 1 eV on V)", "starting_structure": "a calculated one from the Alexandria database"}, "values": {"sites": {"Ni": {"Vzz_1e21_V_per_m2": -0.43, "asymmetry": 0.0, "isotope": "61Ni", "quadrupole_coupling_size_MHz": 1.69, "highest_NQR_line_MHz": 0.844}, "V": {"Vzz_1e21_V_per_m2": 2.79, "asymmetry": 0.0, "isotope": "51V", "quadrupole_coupling_size_MHz": 3.5, "highest_NQR_line_MHz": 0.751}, "As": {"Vzz_1e21_V_per_m2": 0.39, "asymmetry": 0.0, "Vzz_axis": "along c", "isotope": "75As", "quadrupole_coupling_size_MHz": 2.97, "highest_NQR_line_MHz": 1.48}, "O": {"Vzz_1e21_V_per_m2": 7.33, "asymmetry": 0.9, "isotope": "17O", "quadrupole_coupling_size_MHz": 4.54, "highest_NQR_line_MHz": 1.22}}}, "ground_state": {"method": "r²SCAN+U", "program": "our DFT code", "energy_above_hull_meV_per_atom": 76, "magnetic_order": "antiferromagnetic"}, "notes_on_the_results": {"notes": ["By Löwdin's projections, As's p orbital along the axis of Vzz holds 0.65 electrons, and the two across it 0.66 each on average. These counts move charge from anions to cations, so they compare only between sites with like neighbours, and to about 0.03 electron. In our tests an imbalance of under 0.2 electron followed the gradient poorly.", "Where the asymmetry is near 1, Vzz's sign and axis say little."]}, "run_times": {"this_property": ["Our DFT code, r²SCAN+U single point with electric field gradients (18 atoms, 320 k-points, spin-polarised): 22 s on 16 vCPUs (AMD EPYC).", "Our DFT code, r²SCAN+U single point (18 atoms, 320 k-points, spin-polarised): 28 s on 16 vCPUs (AMD EPYC).", "Together these used 13 vCPU-minutes."]}}